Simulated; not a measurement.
{"formula": "Cu2Ge3Te4", "space_group": "C2/m", "property": "orbital make-up of the electronic states", "method": {"name": "r²SCAN+rVV10, with Löwdin's projections of the states", "program": "our DFT code", "known_error": "In our tests on 61 crystals, our DFT code and VASP agreed within 0.05 eV on a centre and 1 point on a share nine times in ten, but another choice of orbitals often changes a share by 10 to 60% of itself, and typically moves a centre by 0.1 eV, or by 0.3 for an early metal's d and 0.7 for a metal's p."}, "notes": ["Our DFT code projects the states on free atoms' orbitals, made orthogonal by Löwdin's method, and our own script averages over energy, so counts and shares are approximate.", "A shell's centre is the mean energy of the middle 80% of its filled states, over all its element's atoms, and its marks are the means around their 10% and 90% points. Its count includes its share of the bonds, so a formally empty shell has one too.", "Energies are from the valence-band top, and states are counted down to −12 eV, or −17 for Ge 4s, Ge 4p, Te 5s and Te 5p. A shell may have gaps between its marks, so its centre is a mean and needn't be a level. Weight in a distant band can pull a mark far out, and the centre too.", "The shares of the highest filled and the lowest empty state are means over any states that are degenerate with them. Those within 0.3 eV can differ, since a flatter band nearby can outweigh that state.", "The rest of the states lies in shells that aren't named, such as most elements' outer s, or in no orbital, as between the atoms. Most metals' empty p shells aren't projected on, so their neighbours' counts and shares take in part of that weight.", "These states are calculated without spin–orbit coupling, which would split Te 5p.", "The remaining notes are on the crystal's structure and ground state.", "r²SCAN+rVV10 puts Cu's and Ag's filled d levels too high, so such a compound's gap is typically 0.6 to 1.1 eV too narrow, and can close."], "structure": {"cell": {"a": 13.747, "b": 4.232, "c": 9.433, "beta": 127.75}, "sites": [["Cu", "4i", 0.3038, 0, 0.5918], ["Ge", "2a", 0, 0, 0], ["Ge", "4i", 0.3741, 0, 0.2357], ["Te", "4i", 0.0662, 0, 0.36], ["Te", "4i", 0.3167, 0, 0.8966]], "relaxed_in": "r²SCAN+rVV10", "starting_structure": "a calculated one from the Alexandria database"}, "values": {"filled_shells": {"Cu 3d": {"electrons_per_atom": 9.8, "centre_eV": -2.63, "lower_mark_eV": -3.8, "upper_mark_eV": -1.5}, "Ge 4s": {"electrons_per_atom": 1.9, "centre_eV": -7.53, "lower_mark_eV": -11.1, "upper_mark_eV": -1.8}, "Ge 4p": {"electrons_per_atom": 2.1, "centre_eV": null, "lower_mark_eV": null, "upper_mark_eV": -1.1}, "Te 5s": {"electrons_per_atom": 1.8, "centre_eV": -11.63, "lower_mark_eV": -12.9, "upper_mark_eV": -6.5}, "Te 5p": {"electrons_per_atom": 4.3, "centre_eV": -3.26, "lower_mark_eV": -6.9, "upper_mark_eV": -0.8}}, "shares_within_0.3_eV_of_the_valence_band_top_percent": {"Te 5p": 59, "Cu 3d": 15, "Ge 4s": 11, "Ge 4p": 10, "Te 5s": 2, "the rest": 3}, "shares_within_0.3_eV_of_the_conduction_band_bottom_percent": {"Ge 4p": 64, "Te 5p": 5, "Te 5s": 5, "Cu 3d": 5, "Ge 4s": 1, "the rest": 21}, "shares_of_the_highest_filled_state_percent": {"Te 5p": 62, "Cu 3d": 20, "Ge 4s": 14, "Ge 4p": 2, "the rest": 2}, "shares_of_the_lowest_empty_state_percent": {"Ge 4p": 65, "Cu 3d": 5, "Te 5s": 3, "Te 5p": 2, "the rest": 25}}, "ground_state": {"method": "r²SCAN+rVV10", "program": "our DFT code", "energy_above_hull_meV_per_atom": 125, "magnetic_order": "none"}, "notes_on_the_results": {"notes": ["Part of Ge 4p lies far down, among the s bands, which pull its lower mark down to −10.6 eV, and can pull its centre too, which comes out at −3.96 eV, so neither is given as a value."]}, "run_times": {"this_property": ["Our DFT code, r²SCAN+rVV10 single point with density of states (9 atoms, 8×8×8 k-mesh, 14×14×14 k-mesh for the density of states): 69 s on 16 vCPUs (AMD EPYC)."]}}